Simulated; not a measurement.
{"formula": "La2MnAuC", "space_group": "P4/mmm", "property": "plasma frequency and Fermi velocity", "method": {"name": "r²SCAN", "program": "The DFT code and BoltzTraP2 26.3.1", "known_error": "In our tests on 28 metals, its plasma frequencies missed the measured ones by 13% in the median and were mostly too high, most of all in the magnets Fe and FeSn, at 1.7 and 2.6 times the measured."}, "notes": ["BoltzTraP2 interpolated the bands from 600 irreducible k-points. The sums over the Fermi surface are at 300 K, without spin–orbit coupling. The plasma frequency is Drude's, unscreened. All electrons are taken to have one mean free path λ, which isn't calculated. Correlations that make electrons heavier are left out.", "These are the figures of the magnetic order that is given, and can change much with that order.", "The remaining notes are on the crystal's structure and ground state.", "r²SCAN can give a metal moments that are too large, or that the real one lacks, and can choose the wrong order."], "values": {"plasma_frequency_eV": 2.96, "rms_fermi_velocity_1e5_m_per_s": 3.4, "resistivity_times_mean_free_path_1e-16_ohm_m2": 21.4, "lowest_plasma_frequency_eV": 2.57, "highest_plasma_frequency_eV": 3.14, "resistivity_times_mean_free_path_along_best_axis_1e-16_ohm_m2": 19.7, "resistivity_times_mean_free_path_along_worst_axis_1e-16_ohm_m2": 26.0}, "structure": {"cell": {"a": 5.321, "c": 3.949}, "sites": [["La", "2e", 0, 0.5, 0.5], ["Mn", "1a", 0, 0, 0], ["Au", "1c", 0.5, 0.5, 0], ["C", "1b", 0, 0, 0.5]], "relaxed_in": "r²SCAN", "starting_structure": "a calculated one from the Alexandria database"}, "ground_state": {"method": "r²SCAN", "program": "dft", "energy_above_hull_meV_per_atom": 38, "magnetic_order": "antiferromagnetic"}, "notes_on_the_results": {"notes": ["The plasma frequency is 3.14 eV in the ab plane and 2.57 along c, with a root mean square of 2.96. On their own k-mesh, these sums have 0.65 states per eV and atom at the Fermi level.", "The resistivity times λ is 19.7 × 10⁻¹⁶ Ω m² in the ab plane and 26.0 along c, with a harmonic mean of 21.4."]}, "run_times": {"this_property": ["r²SCAN single point with band energies, 7 runs (10 atoms, 392 k-points, spin-polarised): from 21 s (bands at 245 k-points) to 51 s (bands at 320 k-points) on 16 vCPUs (Intel Xeon), summing to 3.7 min.", "BoltzTraP2, band interpolation and Boltzmann transport, 4 runs (10 atoms, 12 bands): from 2 s (48 irreducible k-points) to 5 s (600 irreducible k-points) on 4 vCPUs (AMD EPYC), summing to 13 s.", "Together these used 60 vCPU-minutes."]}}